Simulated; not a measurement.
{"formula": "AgSn2(PO4)3", "space_group": "R-3c", "property": "vacancy", "of": {"defect": "Sn vacancy", "charge": 0}, "method": {"name": "r²SCAN supercell, relaxed in a fixed cell", "program": "dft", "known_error": "In 25 pure metals the vacancy's energy was 0.3 eV from the measured one on average and up to 1.1 eV off, and five vacancies other than O's in compounds with a gap were 0.2 to 1.1 eV too low; no alloy or metallic compound was checked, and of magnetic compounds only two oxides, whose O vacancies were 0.3 and 0.9 eV too high."}, "notes": ["Only the neutral defect was calculated, though in a crystal with a gap a charged one may cost less.", "The values leave out spin–orbit coupling.", "The remaining notes are on the crystal's structure and ground state.", "r²SCAN puts Cu's and Ag's filled d levels too high, so such a compound's gap is typically 0.8 to 1.5 eV too narrow, and can close."], "caution": "Some of these results are doubtful; see the notes after them.", "values": {"formation_energy_with_its_atom_put_in_its_element_eV": null, "element_as": null, "change_of_net_moment_muB": null}, "structure": {"cell": {"a": 8.658, "c": 22.618}, "sites": [["Ag", "6b", 0, 0, 0], ["Sn", "12c", 0, 0, 0.147], ["P", "18e", 0.2915, 0, 0.25], ["O", "36f", 0.0232, 0.1899, 0.9114], ["O", "36f", 0.0275, 0.2089, 0.1942]], "relaxed_in": "r²SCAN", "starting_structure": "a calculated one from the Materials Cloud three-dimensional crystals database, as copied in the data set Massive Atomic Diversity"}, "ground_state": {"method": "r²SCAN", "program": "dft", "energy_above_hull_meV_per_atom": 0, "magnetic_order": "none"}, "notes_on_the_results": {"notes": ["Those differ slightly, which adds to the error of any difference between the runs, and can by itself fail a check.", "Its energy isn't settled. Of the 75 atoms over 5.0 Å away, it moves 4 by more than the 0.5 Å that is allowed. The largest such move is Ag's 1.35 Å, so the supercell may be too small for it, or the crystal unstable. It changes the moments of atoms over 5.0 Å away by up to 0.4 μB, so either its own holes or electrons have settled far from it, or the whole supercell has turned magnetic. In a supercell of 108 atoms that repeats every 9.0 Å, the calculation gave 10.73 eV for the vacancy, against grey Sn (space group Fd-3m). The vacancy is set against the supercell relaxed without it, which lies 0.14 eV under the undistorted crystal. The cell's net moment changed by 2.00 μB. A lone vacancy's energy in this crystal may be very different, so nothing here counts as a value. A learned potential (PET-OMat) finds the crystal itself ready to distort, as DFT does, so DFT started from the undistorted crystal. There was no general search for other minima, and one may be lower. Eight further starting structures for DFT had a new bond or two between the vacancy's anions, or one anion moved into the empty site. Those gave no clearly lower form."]}, "run_times": {"this_property": ["The learned potential PET-OMat, relaxations of a supercell with a vacancy (107 atoms, 1 defect position): 3.7 min on 16 vCPUs (AMD EPYC).", "r²SCAN relaxation in a fixed cell, 18 runs (6 k-points): from 35 s (108 atoms, 10 steps) to 4.5 min (107 atoms, 22 steps) on 16 vCPUs, summing to 43 min.", "r²SCAN single point, 20 runs: from 39 s to 2.8 min (both of those: 107 atoms, 6 k-points, spin-polarised) on 16 vCPUs, summing to 30 min.", "r²SCAN single point, 2 runs (36 atoms): 21 s (18 k-points) and 35 s (36 k-points) on 4 vCPUs (Intel Xeon).", "r²SCAN single point, 14 runs (107 atoms, 6 k-points, spin-polarised): 3.0 to 5.0 min each on 16 vCPUs (Intel Xeon), summing to 54 min.", "Together these used 35 vCPU-hours.", "Its runs, timed or not, include those on the perfect crystal, but not any shared ones behind its element's energy."]}}